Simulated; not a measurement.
{"material": "Nb(110) on B-ended TiB₂(0001) (aluminium diboride structure)", "family": "metal films on ceramics with which they would react", "design": {"metal": "Nb(110)", "substrate": "TiB2(0001):B"}, "interface": "Nb(110) on B-ended TiB₂(0001) (aluminium diboride structure)", "metal_structure": "bcc", "model": "A clean film on a clean face, at 0 K. It is strained to a common cell with at least six of its atoms to a layer, and never to a smaller one or a multiple of that, even where the two lattices match, so it usually meets the face at many different sites. The work of adhesion is the work to part them, or twice the metal's surface energy if that is less. The contact angle follows from it by the Young–Dupré equation.", "method": "r²SCAN+rVV10 with PAW at 450 eV, in the DFT code. The learned potential PET-MAD searched for the face's reconstruction and the film's placing, and DFT relaxed the lowest that it found, with the ceramic's lower half held and the film's outer layers rigid. There is no dipole correction. Each material's crystal and surface energy, and an insulator's band edges, were calculated once beforehand, and aren't among this design's timed runs.", "check_against_measurements": {"summary": "This method failed its check. On 45 pairs that would react, changes in the work of adhesion were 1.3 J/m² from those of liquid drops, mostly read at second hand, where 0.45 was allowed and predicting none gives 0.94. Under half of the large changes had the right sign. The drops' works were divided by 0.78, for temperature. A real drop lies on the products of its reaction, while this film lies on the unreacted crystal. The angle was not scored, and the height and any barrier are unchecked.", "properties": {}}, "known_limit": "The work to part is the strained film's, while the metal's surface energy is the unstrained one. The contact angle, the cap on the work of adhesion and any interface energy therefore mix the two, and may be biased where the strain changes the film's area by over 5%, as it does in this cell. The size of that bias wasn't calculated.", "work_of_adhesion_J_per_m2": 4.96, "work_to_part_J_per_m2": 7.1, "work_to_part_before_sides_relax_J_per_m2": 7.86, "work_to_part_by_PET_MAD_J_per_m2": 6.17, "given_back_as_sides_relax_J_per_m2": {"film": 0.57, "ceramic": 0.19}, "contact_angle_degrees": 0, "metal_surface_energy_J_per_m2": 2.48, "ceramic_surface_energy_mean_of_both_faces_J_per_m2": 4.68, "first_layer_above_highest_ceramic_atom_angstrom": 1.76, "first_layer_to_nearest_ceramic_atom": {"Nb–Ti": {"least_angstrom": 3.29, "mean_angstrom": 3.49, "film_atoms": 11, "film_atoms_near_the_least": 8, "near_means_within_angstrom": 0.35}, "Nb–B": {"least_angstrom": 2.35, "mean_angstrom": 2.37, "film_atoms": 11, "film_atoms_near_the_least": 11, "near_means_within_angstrom": 0.35}}, "in_the_top_angstrom_of_a_cell_of_the_bare_face": "2 B", "area_angstrom2": 79.1, "film_principal_strains": [-0.0223, -0.042], "angle_as_laid_between_film_shortest_in_plane_bond_and_face_shortest_repeat_degrees": 0.0, "k_mesh": [5, 2, 1], "structure_relaxed_by_PET_MAD": {"cell_angstrom": [[0.0, 5.235, 0.0], [-15.113, 0.0, 0.0], [0.0, 0.0, 28.122]], "elements": ["Ti", "Ti", "Ti", "Ti", "Ti", "Ti", "Ti", "Ti", "Ti", "Ti", "B", "B", "B", "B", "B", "B", "B", "B", "B", "B", "B", "B", "B", "B", "B", "B", "B", "B", "B", "B", "Ti", "Ti", "Ti", "Ti", "Ti", "Ti", "Ti", "Ti", "Ti", "Ti", "B", "B", "B", "B", "B", "B", "B", "B", "B", "B", "B", "B", "B", "B", "B", "B", "B", "B", "B", "B", "Ti", "Ti", "Ti", "Ti", "Ti", "Ti", "Ti", "Ti", "Ti", "Ti", "B", "B", "B", "B", "B", "B", "B", "B", "B", "B", "B", "B", "B", "B", "B", "B", "B", "B", "B", "B", "Nb", "Nb", "Nb", "Nb", "Nb", "Nb", "Nb", "Nb", "Nb", "Nb", "Nb", "Nb", "Nb", "Nb", "Nb", "Nb", "Nb", "Nb", "Nb", "Nb", "Nb", "Nb", "Nb", "Nb", "Nb", "Nb", "Nb", "Nb", "Nb", "Nb", "Nb", "Nb", "Nb", "Nb", "Nb", "Nb", "Nb", "Nb", "Nb", "Nb", "Nb", "Nb", "Nb", "Nb"], "positions_angstrom": [[-12.09, 0.0, 5.5], [-13.601, 2.618, 5.5], [-9.067, 0.0, 5.5], [-10.579, 2.618, 5.5], [-6.045, 0.0, 5.5], [-7.556, 2.618, 5.5], [-3.022, 0.0, 5.5], [-4.534, 2.618, 5.5], [-15.112, 0.0, 5.5], [-1.511, 2.618, 5.5], [-12.09, 1.745, 7.03], [-13.601, 4.363, 7.03], [-9.068, 1.745, 7.03], [-10.579, 4.363, 7.03], [-6.045, 1.745, 7.03], [-7.556, 4.363, 7.03], [-3.022, 1.745, 7.03], [-4.534, 4.363, 7.03], [0.0, 1.745, 7.03], [-1.511, 4.363, 7.03], [-10.579, 0.873, 7.03], [-12.09, 3.49, 7.03], [-7.556, 0.873, 7.03], [-9.068, 3.49, 7.03], [-4.534, 0.873, 7.03], [-6.045, 3.49, 7.03], [-1.511, 0.873, 7.03], [-3.022, 3.49, 7.03], [-13.601, 0.873, 7.03], [0.0, 3.49, 7.03], [-12.09, 0.0, 8.648], [-13.601, 2.618, 8.648], [-9.068, 0.0, 8.648], [-10.579, 2.618, 8.648], [-6.045, 0.0, 8.648], [-7.556, 2.618, 8.648], [-3.022, 0.0, 8.648], [-4.534, 2.618, 8.648], [0.0, 0.0, 8.648], [-1.511, 2.618, 8.648], [-12.091, 1.765, 10.253], [-13.602, 4.375, 10.248], [-9.069, 1.757, 10.267], [-10.579, 4.384, 10.262], [-6.042, 1.729, 10.266], [-7.555, 4.361, 10.271], [-3.02, 1.726, 10.25], [-4.532, 4.341, 10.257], [0.0, 1.746, 10.246], [-1.509, 4.352, 10.247], [-10.579, 0.894, 10.257], [-12.092, 3.51, 10.25], [-7.555, 0.871, 10.271], [-9.068, 3.504, 10.266], [-4.532, 0.85, 10.26], [-6.042, 3.476, 10.266], [-1.508, 0.863, 10.246], [-3.02, 3.471, 10.251], [-13.602, 0.885, 10.247], [0.001, 3.492, 10.245], [-12.101, 0.055, 11.876], [-13.61, 2.649, 11.87], [-9.062, 0.044, 11.9], [-10.586, 2.685, 11.887], [-6.046, -0.049, 11.905], [-7.555, 2.612, 11.882], [-3.009, -0.05, 11.875], [-4.522, 2.551, 11.886], [0.001, 0.003, 11.868], [-1.501, 2.593, 11.87], [-12.118, 1.833, 13.447], [-13.618, 4.409, 13.442], [-9.061, 1.837, 13.515], [-10.592, 4.483, 13.478], [-6.016, 1.648, 13.484], [-7.542, 4.345, 13.493], [-2.99, 1.659, 13.441], [-4.492, 4.244, 13.444], [-0.0, 1.748, 13.443], [-1.492, 4.323, 13.443], [-10.619, 0.993, 13.449], [-12.12, 3.586, 13.44], [-7.564, 0.86, 13.524], [-9.091, 3.57, 13.473], [-4.51, 0.758, 13.471], [-6.05, 3.382, 13.512], [-1.494, 0.836, 13.442], [-2.992, 3.411, 13.444], [-13.62, 0.922, 13.442], [0.001, 3.496, 13.444], [-6.945, 6.878, 15.688], [-5.695, 4.736, 15.388], [-4.369, 7.638, 15.196], [-9.456, 5.826, 15.452], [-8.197, 3.704, 15.683], [-12.186, 5.36, 15.153], [-10.75, 2.879, 15.209], [-15.113, 5.243, 15.136], [-13.644, 7.912, 15.138], [-18.041, 5.131, 15.151], [-16.58, 7.81, 15.137], [-6.116, 8.251, 17.939], [-4.742, 5.899, 17.83], [-3.394, 3.505, 17.74], [-9.001, 7.534, 17.953], [-7.556, 5.278, 18.002], [-11.732, 7.019, 17.748], [-10.385, 4.634, 17.849], [-14.442, 6.653, 17.724], [-13.095, 4.211, 17.732], [-17.145, 6.306, 17.731], [-15.797, 3.861, 17.724], [-6.875, 6.694, 20.292], [-5.501, 4.315, 20.292], [-4.127, 7.17, 20.292], [-9.622, 6.218, 20.292], [-8.249, 3.839, 20.292], [-12.37, 5.742, 20.292], [-10.996, 3.363, 20.292], [-15.118, 5.266, 20.292], [-13.744, 8.122, 20.292], [-17.866, 4.791, 20.292], [-16.492, 7.646, 20.292], [-6.188, 8.122, 22.622], [-4.814, 5.742, 22.622], [-3.44, 3.363, 22.622], [-8.936, 7.646, 22.622], [-7.562, 5.267, 22.622], [-11.683, 7.17, 22.622], [-10.309, 4.791, 22.622], [-14.431, 6.694, 22.622], [-13.057, 4.315, 22.622], [-17.179, 6.218, 22.622], [-15.805, 3.839, 22.622]]}, "structure_relaxed_by_DFT": {"cell_angstrom": [[0.0, 5.235, 0.0], [-15.113, 0.0, 0.0], [0.0, 0.0, 28.122]], "elements": ["Ti", "Ti", "Ti", "Ti", "Ti", "Ti", "Ti", "Ti", "Ti", "Ti", "B", "B", "B", "B", "B", "B", "B", "B", "B", "B", "B", "B", "B", "B", "B", "B", "B", "B", "B", "B", "Ti", "Ti", "Ti", "Ti", "Ti", "Ti", "Ti", "Ti", "Ti", "Ti", "B", "B", "B", "B", "B", "B", "B", "B", "B", "B", "B", "B", "B", "B", "B", "B", "B", "B", "B", "B", "Ti", "Ti", "Ti", "Ti", "Ti", "Ti", "Ti", "Ti", "Ti", "Ti", "B", "B", "B", "B", "B", "B", "B", "B", "B", "B", "B", "B", "B", "B", "B", "B", "B", "B", "B", "B", "Nb", "Nb", "Nb", "Nb", "Nb", "Nb", "Nb", "Nb", "Nb", "Nb", "Nb", "Nb", "Nb", "Nb", "Nb", "Nb", "Nb", "Nb", "Nb", "Nb", "Nb", "Nb", "Nb", "Nb", "Nb", "Nb", "Nb", "Nb", "Nb", "Nb", "Nb", "Nb", "Nb", "Nb", "Nb", "Nb", "Nb", "Nb", "Nb", "Nb", "Nb", "Nb", "Nb", "Nb"], "positions_angstrom": [[-12.09, 0.0, 5.5], [-13.601, 2.618, 5.5], [-9.067, 0.0, 5.5], [-10.579, 2.618, 5.5], [-6.045, 0.0, 5.5], [-7.556, 2.618, 5.5], [-3.022, 0.0, 5.5], [-4.534, 2.618, 5.5], [-15.112, 0.0, 5.5], [-1.511, 2.618, 5.5], [-12.09, 1.745, 7.03], [-13.601, 4.363, 7.03], [-9.068, 1.745, 7.03], [-10.579, 4.363, 7.03], [-6.045, 1.745, 7.03], [-7.556, 4.363, 7.03], [-3.022, 1.745, 7.03], [-4.534, 4.363, 7.03], [0.0, 1.745, 7.03], [-1.511, 4.363, 7.03], [-10.579, 0.873, 7.03], [-12.09, 3.49, 7.03], [-7.556, 0.873, 7.03], [-9.068, 3.49, 7.03], [-4.534, 0.873, 7.03], [-6.045, 3.49, 7.03], [-1.511, 0.873, 7.03], [-3.022, 3.49, 7.03], [-13.601, 0.873, 7.03], [0.0, 3.49, 7.03], [-12.09, 0.0, 8.648], [-13.601, 2.618, 8.648], [-9.068, 0.0, 8.648], [-10.579, 2.618, 8.648], [-6.045, 0.0, 8.648], [-7.556, 2.618, 8.648], [-3.022, 0.0, 8.648], [-4.534, 2.618, 8.648], [0.0, 0.0, 8.648], [-1.511, 2.618, 8.648], [-12.09, 1.763, 10.255], [-13.6, 4.374, 10.251], [-9.068, 1.755, 10.27], [-10.579, 4.38, 10.262], [-6.041, 1.73, 10.265], [-7.555, 4.359, 10.267], [-3.02, 1.728, 10.254], [-4.529, 4.343, 10.258], [0.001, 1.746, 10.249], [-1.509, 4.353, 10.25], [-10.581, 0.89, 10.261], [-12.092, 3.507, 10.256], [-7.555, 0.868, 10.27], [-9.068, 3.5, 10.266], [-4.532, 0.852, 10.259], [-6.043, 3.474, 10.268], [-1.51, 0.864, 10.25], [-3.021, 3.473, 10.253], [-13.601, 0.884, 10.251], [0.001, 3.492, 10.249], [-12.099, 0.048, 11.866], [-13.61, 2.646, 11.854], [-9.073, 0.033, 11.879], [-10.586, 2.669, 11.878], [-6.033, -0.047, 11.878], [-7.551, 2.604, 11.88], [-3.008, -0.044, 11.86], [-4.522, 2.561, 11.875], [-0.0, 0.004, 11.848], [-1.502, 2.597, 11.851], [-12.118, 1.836, 13.459], [-13.622, 4.413, 13.449], [-9.056, 1.823, 13.548], [-10.587, 4.479, 13.496], [-6.011, 1.642, 13.476], [-7.539, 4.338, 13.461], [-2.987, 1.663, 13.453], [-4.494, 4.248, 13.458], [-0.001, 1.751, 13.452], [-1.493, 4.325, 13.453], [-10.61, 0.985, 13.473], [-12.124, 3.585, 13.45], [-7.562, 0.838, 13.522], [-9.09, 3.557, 13.452], [-4.506, 0.759, 13.478], [-6.048, 3.381, 13.528], [-1.492, 0.838, 13.451], [-2.989, 3.412, 13.453], [-13.621, 0.925, 13.452], [-0.0, 3.499, 13.453], [-6.985, 6.935, 15.66], [-5.72, 4.786, 15.386], [-4.388, 7.659, 15.188], [-9.503, 5.87, 15.54], [-8.228, 3.77, 15.657], [-12.188, 5.362, 15.157], [-10.769, 2.89, 15.238], [-15.117, 5.245, 15.138], [-13.651, 7.92, 15.139], [-18.052, 5.132, 15.146], [-16.586, 7.806, 15.138], [-6.143, 8.256, 17.898], [-4.767, 5.906, 17.801], [-3.407, 3.514, 17.724], [-9.013, 7.575, 17.925], [-7.562, 5.308, 17.948], [-11.765, 7.04, 17.747], [-10.396, 4.666, 17.847], [-14.47, 6.662, 17.681], [-13.125, 4.221, 17.704], [-17.166, 6.321, 17.691], [-15.82, 3.875, 17.681], [-6.896, 6.708, 20.216], [-5.522, 4.329, 20.216], [-4.148, 7.184, 20.216], [-9.643, 6.232, 20.216], [-8.27, 3.853, 20.216], [-12.391, 5.757, 20.216], [-11.017, 3.377, 20.216], [-15.139, 5.281, 20.216], [-13.765, 8.136, 20.216], [-17.887, 4.805, 20.216], [-16.513, 7.66, 20.216], [-6.209, 8.136, 22.546], [-4.835, 5.757, 22.546], [-3.461, 3.377, 22.546], [-8.956, 7.66, 22.546], [-7.583, 5.281, 22.546], [-11.704, 7.184, 22.546], [-10.33, 4.805, 22.546], [-14.452, 6.708, 22.546], [-13.078, 4.329, 22.546], [-17.2, 6.232, 22.546], [-15.826, 3.853, 22.546]]}, "work_of_adhesion_is_capped": "The calculated work to part is larger than the metal's own work of cohesion, so the work of adhesion is the latter. The work to part is the interface's, and a margin of under about 0.1 J/m² doesn't settle which would break first.", "notes_on_the_results": {"warnings": ["By PET-MAD's energies of known phases, these two would react, by 0.07 eV an atom. This is their contact before any new phase has grown."]}, "run_times": ["search of a film's placings with PET-MAD (134 atoms): 71 s on 16 vCPUs (Intel Xeon).", "r²SCAN+rVV10 relaxation of a slab, 5 runs (44 to 134 atoms): 32 to 820 s each on 16 vCPUs (AMD EPYC, Intel Xeon)."]}